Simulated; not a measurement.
{"formula": "Fr3UBr6", "space_group": "P2_1/c", "property": "magnetic ground state among collinear orders", "method": {"name": "r²SCAN+U (U = 1 eV on uranium)", "program": "dft", "known_error": "On oxides and halides of Ce and uranium we have tested it on only two measured magnets, which are too few to give its error."}, "notes": ["The moments are spins alone, and a site's is that within a sphere whose radius is about 0.4 of its atom's shortest bond.", "The values with spin–orbit coupling rest on a further run, with no atom moved and the spins started along c. All the others leave it out. A small change in an actinide's spin doesn't show that the coupling matters little.", "Nearly all the compounds of Fr from which the hull is built are copies of like elements' compounds, so a missing competing phase is likelier than usual.", "The moments on uranium are the spins alone, without the orbital moment, which opposes the spin and is usually as large or larger. The real moments on uranium, and their order, may be quite different, or they may vanish.", "In our tests on UO₂, CeO₂ and CeF₃, the gap in r²SCAN+U was about 1 to 3 eV too narrow (against the measured gaps in Chen and Kaltsoyannis, J. Phys. Chem. C 126, 11426, 2022; Lukens et al., Chemical Science, 2023; and Itoh et al., Journal of Luminescence, 2009).", "With spin–orbit coupling a gap in r²SCAN+U is usually too narrow, so it needn't be nearer the real one than the gap without."], "caution": "Some of these results are doubtful; see the notes after them.", "structure": {"cell": {"a": 8.522, "b": 9.247, "c": 14.62, "beta": 123.32}, "sites": [["Fr", "2a", 0, 0, 0], ["Fr", "4e", 0.2143, 0.0741, 0.7448], ["U", "2d", 0.5, 0, 0.5], ["Br", "4e", 0.1737, 0.169, 0.4543], ["Br", "4e", 0.2698, 0.7356, 0.4295], ["Br", "4e", 0.3969, 0.0531, 0.2766]], "relaxed_in": "r²SCAN+U (U = 1 eV on uranium)", "starting_structure": "a guess, made by putting other elements into another crystal's structure, with its cell estimated from like compounds, by learned potentials and a fit to DFT's volumes"}, "values": {"magnetic_order": "ferromagnetic", "kind_of_order_is_decided_in_this_method": false, "net_moment_μB_per_formula_unit": 3.0, "magnetisation_T": 0.073, "site_moments_μB": {"U": 2.79}, "with_spin_orbit": {"sizes_of_spin_moments_μB": {"U": 2.68}, "net_spin_moment_μB_per_formula_unit": 2.9}, "without_it_on_the_same_k_points": {"sizes_of_spin_moments_μB": {"U": 2.79}, "net_spin_moment_μB_per_formula_unit": 3.0}, "list_of_orders": [{"order": "spins opposed in none of the U–U pairs at 8.52 Å and half at 8.65 Å", "energy_meV_per_magnetic_atom": -0.4}, {"order": "spins opposed in all of the U–U pairs at 8.52 Å and half at 8.65 Å", "energy_meV_per_magnetic_atom": -0.4}, {"order": "spins opposed in all of the U–U pairs at 8.52 Å and none at 8.65 Å", "energy_meV_per_magnetic_atom": -0.4}, {"order": "parallel spins", "energy_meV_per_magnetic_atom": 0}]}, "ground_state": {"method": "r²SCAN+U", "program": "dft", "energy_above_hull_meV_per_atom": 0}, "notes_on_the_results": {"notes": ["By their coarse meshes of k-points, the list's energies can be several meV off.", "The magnetic order is undecided, since the lowest states are too close to rank with confidence. One of them has opposed spins and no net moment, and the values are for another. The spins lie 8.5 Å or more apart and hardly couple, so they would be paramagnetic at all but the lowest temperatures.", "This is the lowest state found from seven collinear starts. The list's distances and energies, per U, are from rougher runs with fewer k-points, on the structure relaxed from parallel spins. With the full k-points, and relaxed only where that promised a gain, the best other state lies within 0.1 meV per U of it. The list leaves out further states, from 0.0 up.", "The electrons with a U may settle in several states, and this is the lowest that a search found in this cell."]}}